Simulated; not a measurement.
{"formula": "InI", "space_group": "Cmcm", "property": "an insulator's gap by self-consistent GW, the same whatever the starting functional", "method": {"name": "QSGW, starting from the crystal as relaxed in r²SCAN+rVV10", "program": "VASP 6.6.1; our DFT code", "as_run": ["QSGW, by VASP on top of our DFT code's G₀W₀, on the structure that r²SCAN+rVV10 relaxed in our DFT code, without spin–orbit coupling or phonons. Starting from HSE06, the levels and orbitals are iterated in both G and the screening."], "by_quantity": ["band gap, least direct gap: QSGW"], "in_general": "Quasiparticle self-consistent GW iterates the levels and orbitals until they reproduce themselves, so it doesn't depend on the starting functional. Its screening lacks the attraction between electrons and holes and is too weak, so its gaps were 0.55 eV wider than measured ones on average over 154 crystals (Großmann and colleagues, 2025). Spin–orbit coupling and phonons, which both narrow gaps, are left out. Our DFT code calculates the first step and VASP the further cycles. Our own scripts extrapolate the first step in plane waves and k-points, add the cycles' change, corrected for their coarse mesh, and interpolate onto denser bands."}, "notes": ["QSGW, by VASP on top of our DFT code's G₀W₀, on the structure that r²SCAN+rVV10 relaxed in our DFT code, without spin–orbit coupling or phonons. Starting from HSE06, the levels and orbitals are iterated in both G and the screening.", "Spin–orbit coupling on I and In can narrow the gap by tenths of an eV or more where their p or d states form a band edge, above all a degenerate one."], "structure": {"cell": {"a": 4.831, "b": 12.653, "c": 4.711}, "sites": [["In", "4c", 0, 0.0995, 0.25], ["I", "4c", 0, 0.353, 0.25]], "relaxed_in": "r²SCAN+rVV10", "starting_structure": "a measured one from the Crystallography Open Database"}, "values": {"band_gap_by_QSGW_in_eV": 2.19, "least_direct_gap_by_QSGW_in_eV": 2.36}, "notes_on_the_results": {"notes": ["Band gap by QSGW: 2.19 eV, indirect, from a point near k = (0.42, 1, 0) to a point near k = (0, 1, 0.32). The least direct gap is 2.36 eV, at a point near k = (0, 1, 0.31). Here k is in the reciprocal axes of the conventional cell.", "Between the two edge states HSE06 gives a gap of 1.42 eV, one step of GW from it gives 1.95 and QSGW gives 2.19."], "on_the_method": {"caveats": ["The numerical error is about ±0.09 eV, its largest part from the first step's extrapolations."], "uncertainty_of_the_calculation": {"band gap": "0.09 eV"}}}, "run_times": {"this_calculation": ["Our DFT code, G₀W₀@HSE06 quasiparticle energies with their ground state (4 atoms, 75 k-points, 357 bands, 100 eV screening cutoff): 7.3 min on 16 vCPUs (Intel Xeon).", "Our DFT code, G₀W₀@HSE06 quasiparticle energies with their ground state (4 atoms, 162 k-points, 357 bands, 100 eV screening cutoff): 21 min on 60 vCPUs (AMD EPYC).", "Our DFT code, G₀W₀@r²SCAN quasiparticle energies with their ground state, 4 runs (4 atoms, 2×2×2 k-mesh): from 16 s (357 bands, 100 eV screening cutoff) to 6.4 min (1,409 bands, 260 eV screening cutoff) on 4 vCPUs, summing to 10 min.", "Our DFT code, r²SCAN+rVV10 single point with band energies, 2 runs (4 atoms, 75 k-points): 3 s (bands at 2 k-points) and 6 s (bands at 52 k-points) on 4 vCPUs."]}}